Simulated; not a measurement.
{"case": "Li as an interstitial at the interface of Ge on Si(001)", "method": "The results below are calculated by density functional theory, and not measured. Each follows the name of its functional. The learned potential PET-MAD relaxed 113 starting structures. From its lowest, the roomiest holes and displacements of the best, r²SCAN in our DFT code (PAW, 500 eV, Gaussian smearing of 0.1 eV) relaxed 24 to 0.02 eV/Å on a shifted 3×3 k-mesh, and gave the listed sites' values on 7×7. The cell keeps the clean superlattice's size. HSE06, also in our DFT code, ran on the whole cell at r²SCAN's structures. Its value is its difference from r²SCAN on 3×3, added to r²SCAN's. Taking that on 2×2 instead moves the energies and shifts that are given by up to 0.01 eV. Band edges are the bulk crystal's in the same functional, placed in the cell by the potential at its atoms. For the lower density, only each region's lowest site, and any undistorted rival of a distorted one, were relaxed again by r²SCAN in a wider cell, with spin where they had it and values on 4×4. The meshes leave a change of under about 0.03 eV between the densities unresolved. A site has spin only where a moment is given. Nothing has spin–orbit coupling.", "check_against_measurements": "Eight partition energies, of B, P and As between Si or Ge and SiGe and of Be and Zn at junctions on GaAs and InP, were compared with values worked out from measured concentrations, after scaling to the measured alloy where that differed. r²SCAN had the preferred side right in all eight and missed them by 0.05 eV (root mean square), and HSE06 by 0.07 eV, against 0.12 eV for guessing no preference. Arsenic was tested only against Ge, and the values on Si are means over two ordered alloys, of which that with 25% Ge gave P no preference. No measurement tested the segregation energies to the interface itself, the shifts, the offsets, any interstitial, any other dopant or host, or any other sort of junction.", "numerical_checks": "In 13 cases at such junctions, r²SCAN single points in VASP came within 0.02 eV of our DFT code's for one segregation energy each and any shift, and a finer k-mesh moved those by up to 0.02 eV. A longer search found no lower site for that energy. In eight more, with Li, Na, Cu, Br, Tl, Pb, Sc and Cd, r²SCAN in VASP came within 0.03 eV.", "limits": "This is one ordered interface at 0 K, with one dopant atom in each cell. It has no steps, dislocations, vacancies, clusters or second phases, which can dominate a real sample, and nothing tests whether so much of the dopant would dissolve.", "interface": "Calculated figures here are r²SCAN's, unless another method is named. The cell is a coherent (001) superlattice of 27 Å of Si and 29 Å of Ge, in the diamond structure, at r²SCAN's lattice constant of Si (a = 5.444 Å). The Ge is compressed by 4.1% in the plane. In r²SCAN the clean cell has a gap of only 0.17 eV on a k-mesh through Γ, so a small shift of the bands can move charge between the layers. The atoms and the period were relaxed in r²SCAN from the ideal lattice's sites. No intermixed or stepped interface was tried, and there are no dislocations.", "definitions": "The segregation energy is that of the cell with Li on the lowest site found at the interface, less that with it on the lowest found in one side's interior, both as an interstitial. It is negative where the dopant prefers the interface, which reaches from about 2.7 Å under the boundary to 2.9 Å over it. The boundary is the height at which Si, below, meets Ge. The energies in sites count from that lowest site at the interface. Every cell is neutral and has one dopant, so in an interior too the dopants form a sheet. Its carriers can pass to the other side, 1 to 2 nm away, so that reference isn't a bulk crystal's at a set Fermi level. The shift is the rise that the dopant gives to the bands of Ge against those of Si, from the electrostatic potential at each side's deep atoms, followed along its slope to the boundary. Only one of the cell's two interfaces is doped. An offset is the edge of Ge less that of Si. Li was also tried in place of Ge or Si, with DFT only where the potential put that near the lowest. Sites that replace different atoms are compared at the chemical potentials that the crystals Si and Ge set.", "dopant_density_in_1e14_per_cm2": 1.69, "segregation_energy_eV": {"from the interior of Si": {"r2SCAN": 0.0, "HSE06": -0.01}, "from the interior of Ge": {"r2SCAN": -0.1, "HSE06": -0.09}}, "band_offset_shift_eV": {"r2SCAN": null, "HSE06": null}, "lowest_site_at_the_interface": {"relaxed_in": "r2SCAN", "place": "the interface", "sort": "as an interstitial", "height_over_the_boundary_A": 2.2, "neighbours": "9 Ge at 2.49 to 2.93 Å and 1 Si at 2.89 Å"}, "partition_energy_eV": {"inside Ge less inside Si": {"r2SCAN": 0.11, "HSE06": 0.08}}, "band_offsets_eV": {"r2SCAN": {"clean": {"valence": 0.81, "conduction": 0.32}}, "HSE06": {"clean": {"valence": 0.87, "conduction": 0.27}}}, "at_a_lower_density_in_r2SCAN": {"dopant_density_in_1e14_per_cm2": 0.84, "segregation_energy_eV": {"from the interior of Si": -0.02, "from the interior of Ge": -0.09}, "band_offset_shift_eV": null, "neighbours_at_the_interface": "9 Ge at 2.49 to 2.92 Å and 1 Si at 2.89 Å"}, "sites": [{"relaxed_in": "r2SCAN", "place": "the interior of Si", "sort": "as an interstitial", "height_over_the_boundary_A": -14.3, "neighbours": "10 Si at 2.44 to 2.75 Å", "counts_as_the_interface": false, "energy_eV": {"r2SCAN": 0.0}}, {"relaxed_in": "r2SCAN", "place": "the interior of Si", "sort": "as an interstitial", "height_over_the_boundary_A": -12.9, "neighbours": "10 Si at 2.44 to 2.75 Å", "counts_as_the_interface": false, "energy_eV": {"r2SCAN": 0.0, "HSE06": 0.01}}, {"relaxed_in": "r2SCAN", "place": "the interface", "sort": "as an interstitial", "height_over_the_boundary_A": -2.0, "neighbours": "9 Si at 2.44 to 2.76 Å and 1 Ge at 2.78 Å", "counts_as_the_interface": true, "energy_eV": {"r2SCAN": 0.09}, "band_offset_shift_eV": {"r2SCAN": null}}, {"relaxed_in": "r2SCAN", "place": "the interface", "sort": "as an interstitial", "height_over_the_boundary_A": -0.7, "neighbours": "3 Ge at 2.45 to 2.85 Å and 7 Si at 2.45 to 2.79 Å", "counts_as_the_interface": true, "energy_eV": {"r2SCAN": 0.07}, "band_offset_shift_eV": {"r2SCAN": null}}, {"relaxed_in": "r2SCAN", "place": "the interface", "sort": "as an interstitial", "height_over_the_boundary_A": 0.8, "neighbours": "7 Ge at 2.48 to 2.90 Å and 3 Si at 2.48 to 2.83 Å", "counts_as_the_interface": true, "energy_eV": {"r2SCAN": 0.02, "HSE06": 0.02}, "band_offset_shift_eV": {"r2SCAN": null, "HSE06": null}}, {"relaxed_in": "r2SCAN", "place": "the interface", "sort": "as an interstitial", "height_over_the_boundary_A": 2.2, "neighbours": "9 Ge at 2.49 to 2.93 Å and 1 Si at 2.89 Å", "counts_as_the_interface": true, "energy_eV": {"r2SCAN": 0.0, "HSE06": 0.0}, "band_offset_shift_eV": {"r2SCAN": null, "HSE06": null}}, {"relaxed_in": "r2SCAN", "place": "the interior of Ge", "sort": "as an interstitial", "height_over_the_boundary_A": 13.8, "neighbours": "10 Ge at 2.50 to 2.94 Å", "counts_as_the_interface": false, "energy_eV": {"r2SCAN": 0.1, "HSE06": 0.09}}, {"relaxed_in": "r2SCAN", "place": "the interior of Ge", "sort": "as an interstitial", "height_over_the_boundary_A": 15.3, "neighbours": "10 Ge at 2.50 to 2.94 Å", "counts_as_the_interface": false, "energy_eV": {"r2SCAN": 0.1}}], "change_in_an_electrons_potential_energy": {"about": "In r²SCAN, with the dopant on that lowest site: the median over the other atoms in slices of 4 Å, against the deep atoms of Si.", "height_over_the_boundary_A": [-26, -22, -18, -14, -10, -6, -2, 2, 7, 10, 14, 18, 22, 25, 28], "eV": [-0.09, -0.04, 0.0, 0.02, 0.0, -0.08, -0.31, -0.58, -0.48, -0.37, -0.3, -0.23, -0.19, -0.15, -0.11]}, "why_null": ["For r²SCAN's shift, HSE06's shift, the lower density's shift and a shift in sites: the doped cell has a partly filled band or bent bands, so that the shift depends on where it's read."], "structures": {"about": "Cartesian positions in Å, both relaxed in r²SCAN. The doped one has the lowest site at the interface, and began from PET-MAD's relaxed structure. Atoms count from 1.", "cell": [[7.6995, 0.0, 0.0], [0.0, 7.6995, 0.0], [0.0, 0.0, 56.3538]], "boundary_z": 27.24, "clean": ["Si -0.001 0.001 0.698", "Si -0.001 3.850 0.698", "Si 3.849 0.000 0.698", "Si 3.849 3.850 0.699", "Si 1.924 0.000 2.054", "Si 1.924 3.850 2.054", "Si 5.774 0.000 2.054", "Si 5.774 3.850 2.054", "Si 1.924 1.925 3.415", "Si 1.924 5.775 3.416", "Si 5.774 1.925 3.415", "Si 5.774 5.775 3.416", "Si -0.001 1.925 4.776", "Si -0.001 5.775 4.776", "Si 3.849 1.925 4.776", "Si 3.849 5.775 4.776", "Si -0.001 0.000 6.136", "Si -0.001 3.850 6.136", "Si 3.849 0.000 6.137", "Si 3.849 3.850 6.136", "Si 1.924 0.000 7.497", "Si 1.924 3.850 7.497", "Si 5.774 0.001 7.497", "Si 5.774 3.850 7.497", "Si 1.924 1.925 8.858", "Si 1.924 5.775 8.857", "Si 5.774 1.926 8.857", "Si 5.774 5.775 8.857", "Si -0.001 1.925 10.218", "Si -0.001 5.775 10.218", "Si 3.849 1.925 10.218", "Si 3.849 5.775 10.218", "Si -0.001 0.000 11.578", "Si -0.001 3.850 11.578", "Si 3.849 0.000 11.578", "Si 3.849 3.850 11.578", "Si 1.924 0.000 12.939", "Si 1.924 3.850 12.939", "Si 5.774 0.000 12.939", "Si 5.774 3.850 12.939", "Si 1.924 1.925 14.299", "Si 1.924 5.775 14.299", "Si 5.774 1.925 14.299", "Si 5.774 5.775 14.299", "Si -0.001 1.925 15.660", "Si -0.001 5.774 15.660", "Si 3.849 1.925 15.660", "Si 3.849 5.775 15.660", "Si -0.001 0.000 17.020", "Si -0.001 3.850 17.020", "Si 3.849 0.000 17.020", "Si 3.849 3.850 17.020", "Si 1.924 0.000 18.381", "Si 1.924 3.850 18.381", "Si 5.774 0.000 18.381", "Si 5.774 3.850 18.381", "Si 1.925 1.925 19.741", "Si 1.924 5.775 19.741", "Si 5.774 1.925 19.741", "Si 5.774 5.775 19.741", "Si 0.000 1.924 21.102", "Si -0.001 5.774 21.102", "Si 3.850 1.924 21.102", "Si 3.849 5.774 21.101", "Si -0.001 -0.001 22.462", "Si -0.001 3.849 22.462", "Si 3.849 -0.001 22.462", "Si 3.849 3.849 22.462", "Si 1.924 -0.001 23.822", "Si 1.924 3.849 23.823", "Si 5.773 0.000 23.822", "Si 5.774 3.849 23.823", "Si 1.924 1.924 25.184", "Si 1.925 5.774 25.184", "Si 5.774 1.924 25.184", "Si 5.774 5.774 25.184", "Si -0.001 1.924 26.540", "Si 0.000 5.774 26.540", "Si 3.849 1.924 26.540", "Si 3.849 5.774 26.540", "Ge -0.002 -0.001 27.943", "Ge -0.001 3.849 27.943", "Ge 3.848 -0.001 27.943", "Ge 3.849 3.849 27.943", "Ge 1.923 0.000 29.405", "Ge 1.924 3.849 29.405", "Ge 5.773 -0.001 29.405", "Ge 5.774 3.850 29.404", "Ge 1.925 1.925 30.861", "Ge 1.925 5.774 30.861", "Ge 5.775 1.925 30.861", "Ge 5.775 5.774 30.861", "Ge 0.000 1.925 32.319", "Ge 0.000 5.775 32.319", "Ge 3.850 1.925 32.318", "Ge 3.850 5.774 32.319", "Ge -0.001 0.000 33.777", "Ge -0.001 3.850 33.777", "Ge 3.849 0.000 33.776", "Ge 3.848 3.849 33.777", "Ge 1.924 0.001 35.235", "Ge 1.924 3.850 35.235", "Ge 5.774 0.000 35.235", "Ge 5.774 3.850 35.235", "Ge 1.925 1.925 36.694", "Ge 1.924 5.775 36.692", "Ge 5.775 1.925 36.693", "Ge 5.774 5.775 36.693", "Ge 0.000 1.924 38.151", "Ge -0.001 5.775 38.151", "Ge 3.850 1.926 38.151", "Ge 3.849 5.775 38.151", "Ge 0.000 0.000 39.610", "Ge -0.001 3.850 39.609", "Ge 3.849 0.001 39.609", "Ge 3.849 3.851 39.609", "Ge 1.925 0.001 41.067", "Ge 1.924 3.851 41.067", "Ge 5.774 0.000 41.067", "Ge 5.774 3.850 41.067", "Ge 1.924 1.926 42.525", "Ge 1.924 5.775 42.525", "Ge 5.774 1.925 42.525", "Ge 5.774 5.774 42.526", "Ge -0.001 1.926 43.983", "Ge -0.001 5.775 43.983", "Ge 3.849 1.925 43.983", "Ge 3.849 5.775 43.983", "Ge 0.000 0.001 45.441", "Ge 0.000 3.850 45.441", "Ge 3.850 0.000 45.441", "Ge 3.850 3.850 45.442", "Ge 1.925 0.000 46.899", "Ge 1.925 3.849 46.899", "Ge 5.775 0.001 46.899", "Ge 5.775 3.851 46.900", "Ge 1.924 1.925 48.357", "Ge 1.924 5.774 48.357", "Ge 5.773 1.926 48.357", "Ge 5.774 5.776 48.357", "Ge -0.001 1.925 49.815", "Ge 0.000 5.775 49.816", "Ge 3.849 1.925 49.816", "Ge 3.849 5.775 49.815", "Ge 0.000 0.001 51.274", "Ge 0.000 3.850 51.273", "Ge 3.850 0.000 51.273", "Ge 3.850 3.851 51.273", "Ge 1.925 0.001 52.732", "Ge 1.925 3.850 52.731", "Ge 5.775 0.000 52.731", "Ge 5.775 3.850 52.731", "Ge 1.924 1.926 54.187", "Ge 1.924 5.775 54.187", "Ge 5.774 1.925 54.187", "Ge 5.774 5.775 54.187", "Ge -0.001 1.925 55.649", "Ge -0.001 5.775 55.649", "Ge 3.849 1.925 55.649", "Ge 3.849 5.775 55.649"], "doped": ["Si -0.001 -0.001 0.697", "Si -0.001 3.849 0.697", "Si 3.849 0.000 0.697", "Si 3.849 3.849 0.697", "Si 1.924 -0.001 2.050", "Si 1.924 3.849 2.050", "Si 5.774 -0.001 2.050", "Si 5.774 3.849 2.050", "Si 1.924 1.924 3.408", "Si 1.924 5.774 3.408", "Si 5.774 1.924 3.408", "Si 5.774 5.774 3.408", "Si -0.001 1.924 4.766", "Si -0.001 5.774 4.766", "Si 3.849 1.924 4.766", "Si 3.849 5.774 4.766", "Si 0.000 -0.001 6.123", "Si 0.000 3.849 6.123", "Si 3.849 -0.001 6.123", "Si 3.849 3.849 6.123", "Si 1.925 -0.001 7.481", "Si 1.925 3.849 7.481", "Si 5.774 -0.001 7.481", "Si 5.774 3.849 7.481", "Si 1.924 1.924 8.838", "Si 1.924 5.774 8.838", "Si 5.774 1.924 8.838", "Si 5.774 5.774 8.838", "Si -0.001 1.924 10.196", "Si -0.001 5.774 10.196", "Si 3.849 1.924 10.196", "Si 3.849 5.774 10.195", "Si -0.001 -0.001 11.553", "Si -0.001 3.849 11.553", "Si 3.849 -0.001 11.553", "Si 3.849 3.849 11.553", "Si 1.924 -0.001 12.911", "Si 1.924 3.849 12.911", "Si 5.774 -0.001 12.911", "Si 5.774 3.849 12.911", "Si 1.925 1.924 14.268", "Si 1.924 5.774 14.269", "Si 5.774 1.924 14.268", "Si 5.774 5.774 14.269", "Si 0.000 1.924 15.625", "Si 0.000 5.774 15.627", "Si 3.849 1.924 15.626", "Si 3.849 5.774 15.627", "Si 0.000 0.001 16.983", "Si 0.000 3.848 16.983", "Si 3.849 0.000 16.983", "Si 3.849 3.849 16.983", "Si 1.924 0.000 18.341", "Si 1.924 3.848 18.341", "Si 5.775 0.001 18.340", "Si 5.774 3.848 18.340", "Si 1.925 1.924 19.701", "Si 1.923 5.774 19.697", "Si 5.774 1.924 19.701", "Si 5.775 5.774 19.696", "Si 0.000 1.924 21.058", "Si -0.001 5.774 21.055", "Si 3.850 1.925 21.059", "Si 3.850 5.774 21.050", "Si 0.000 -0.002 22.414", "Si 0.000 3.851 22.414", "Si 3.850 -0.005 22.411", "Si 3.850 3.854 22.411", "Si 1.926 -0.007 23.772", "Si 1.926 3.857 23.772", "Si 5.774 -0.007 23.772", "Si 5.774 3.856 23.772", "Si 1.945 1.925 25.119", "Si 1.927 5.775 25.144", "Si 5.754 1.925 25.120", "Si 5.772 5.774 25.143", "Si 0.000 1.925 26.431", "Si 0.000 5.775 26.495", "Si 3.850 1.926 26.497", "Si 3.850 5.775 26.495", "Ge 0.001 0.056 27.879", "Ge 0.000 3.795 27.879", "Ge 3.850 -0.001 27.894", "Ge 3.850 3.852 27.894", "Ge 1.951 0.021 29.392", "Ge 1.951 3.829 29.392", "Ge 5.750 0.022 29.392", "Ge 5.749 3.829 29.392", "Ge 1.919 1.925 30.873", "Ge 1.994 5.775 30.895", "Ge 5.780 1.926 30.874", "Ge 5.706 5.776 30.895", "Ge 0.000 1.926 32.331", "Ge 0.000 5.776 32.319", "Ge 3.849 1.927 32.320", "Ge 3.850 5.776 32.414", "Ge 0.001 0.002 33.787", "Ge 0.001 3.851 33.786", "Ge 3.850 0.035 33.820", "Ge 3.850 3.819 33.820", "Ge 1.915 0.003 35.261", "Ge 1.915 3.850 35.261", "Ge 5.786 0.002 35.261", "Ge 5.786 3.850 35.261", "Ge 1.918 1.926 36.720", "Ge 1.925 5.776 36.715", "Ge 5.784 1.926 36.719", "Ge 5.776 5.776 36.715", "Ge 0.001 1.927 38.183", "Ge 0.001 5.776 38.173", "Ge 3.851 1.926 38.168", "Ge 3.850 5.776 38.172", "Ge 0.001 -0.001 39.634", "Ge 0.001 3.854 39.634", "Ge 3.851 0.002 39.628", "Ge 3.851 3.850 39.628", "Ge 1.928 0.000 41.087", "Ge 1.928 3.851 41.087", "Ge 5.774 0.000 41.087", "Ge 5.774 3.852 41.088", "Ge 1.926 1.926 42.543", "Ge 1.928 5.775 42.544", "Ge 5.775 1.926 42.543", "Ge 5.774 5.776 42.545", "Ge 0.001 1.925 43.999", "Ge 0.001 5.775 43.999", "Ge 3.851 1.926 44.000", "Ge 3.851 5.775 44.003", "Ge 0.001 0.000 45.456", "Ge 0.001 3.850 45.456", "Ge 3.851 0.001 45.458", "Ge 3.851 3.850 45.458", "Ge 1.925 0.001 46.913", "Ge 1.925 3.850 46.913", "Ge 5.776 0.000 46.913", "Ge 5.776 3.850 46.913", "Ge 1.925 1.925 48.370", "Ge 1.925 5.775 48.369", "Ge 5.775 1.925 48.369", "Ge 5.775 5.775 48.369", "Ge 0.000 1.925 49.826", "Ge 0.000 5.775 49.826", "Ge 3.850 1.925 49.825", "Ge 3.850 5.775 49.825", "Ge 0.000 0.000 51.282", "Ge 0.000 3.850 51.282", "Ge 3.849 0.000 51.281", "Ge 3.849 3.850 51.281", "Ge 1.924 0.000 52.737", "Ge 1.924 3.849 52.737", "Ge 5.774 0.000 52.737", "Ge 5.774 3.850 52.737", "Ge 1.924 1.924 54.191", "Ge 1.924 5.774 54.191", "Ge 5.774 1.925 54.191", "Ge 5.773 5.775 54.191", "Ge -0.001 1.924 55.650", "Ge -0.001 5.774 55.650", "Ge 3.849 1.924 55.650", "Ge 3.849 5.774 55.651", "Li 7.700 5.775 29.389"]}, "run_times": ["r²SCAN relaxation in our DFT code, 19 runs (160 to 161 atoms): 106 to 396 s each on 16 vCPUs (AMD EPYC).", "search of the dopant's sites with the learned potential PET-MAD (160 atoms): 370 s on 16 vCPUs (AMD EPYC).", "r²SCAN relaxation in our DFT code, 10 runs (161 to 321 atoms): 99 to 440 s each on 32 vCPUs (AMD EPYC).", "r²SCAN single point in our DFT code, 14 runs (160 to 161 atoms): 41 to 305 s each on 16 vCPUs (AMD EPYC).", "r²SCAN single point in our DFT code, 13 runs (160 to 321 atoms): 180 to 379 s each on 32 vCPUs (AMD EPYC, Intel Xeon).", "HSE06 single point in our DFT code, 10 runs (160 to 161 atoms): 93 to 297 s each on 32 vCPUs (AMD EPYC, Intel Xeon).", "r²SCAN band edges of a bulk crystal in our DFT code, 4 runs (2 atoms): 4 to 6 s each on 16 vCPUs (AMD EPYC).", "HSE06 band edges of a bulk crystal in our DFT code, 2 runs (2 atoms): 6 to 8 s each on 16 vCPUs (AMD EPYC)."]}